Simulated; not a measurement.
{"formula": "MgInNpBr6", "space_group": "P-31c", "property": "magnetic ground state among collinear orders", "method": {"name": "r²SCAN+U (U = 1 eV on Np)", "program": "dft", "known_error": "Our tests don't give its error for the magnetic order of a compound of Np or Pu, and it can choose the wrong order, or give one to a crystal that really has none."}, "notes": ["The moments are spins alone, and a site's is that within a sphere whose radius is about 0.4 of its atom's shortest bond.", "The values with spin–orbit coupling rest on a further run, with no atom moved and the spins started along c. All the others leave it out. A small change in an actinide's spin doesn't show that the coupling matters little.", "The moments on neptunium are the spins alone, without the orbital moment, which opposes the spin and is usually as large or larger. The real moments on neptunium, and their order, may be quite different, or they may vanish.", "This is the lowest state found from six collinear starts."], "caution": "Some of these results are doubtful; see the notes after them.", "values": {"magnetic_order": "ferromagnetic", "kind_of_order_is_decided_in_this_method": false, "net_moment_μB_per_formula_unit": 4.0, "magnetisation_T": 0.14, "site_moments_μB": {"Np": 3.78}, "with_spin_orbit": {"sizes_of_spin_moments_μB": {"Np": 3.65}, "net_spin_moment_μB_per_formula_unit": 3.88}, "without_it_on_the_same_k_points": {"sizes_of_spin_moments_μB": {"Np": 3.78}, "net_spin_moment_μB_per_formula_unit": 4.0}}, "structure": {"cell": {"a": 7.3, "c": 14.025}, "sites": [["Mg", "2c", "1/3", "2/3", 0.25], ["In", "2b", 0, 0, 0], ["Np", "2d", "2/3", "1/3", 0.25], ["Br", "12i", 0.0233, 0.3782, 0.138]], "relaxed_in": "r²SCAN+U (U = 1 eV on Np)", "starting_structure": "a calculated one from the Alexandria database"}, "ground_state": {"method": "r²SCAN+U", "program": "dft", "energy_above_hull_meV_per_atom": 49}, "notes_on_the_results": {"notes": ["The magnetic order is undecided, since the lowest states are too close to rank with confidence. One of them has opposed spins and no net moment, and the values are for another. The spins lie 7.3 Å or more apart and hardly couple, so they would be paramagnetic at all but the lowest temperatures.", "The electrons with a U may settle in several states, and this is the lowest that a search found in this cell."]}}